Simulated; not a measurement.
{"fragment": "Al(CH3)3F", "formula": "AlC3H9F", "face": "RhAl(110)", "about": "Part of a network of reactions for the thermal atomic layer deposition of RhAl on itself. The slab was cut from the crystal at rev-vdW-DF2's lattice (a = 2.990 Å), and is 6.4 Å thick, with its lowest 50% of atoms held and Al and Rh outermost. In rev-vdW-DF2 it had the lowest surface energy of 8 endings of 5 low-index faces that aren't polar, each in its smallest cell, at chemical potentials midway between those of the film's equilibria with its two neighbouring solids. In rev-vdW-DF2's tests of this slab with Cl, CO and an adatom, a finer k-mesh than the energies' moved an energy of adsorption by up to 0.04 eV (2.3%), a wider cell (where the site was the same) by 0.009 eV (0.5%), and more held layers by 0.06 eV (3.7%), where the percentages are of those energies' mean size.", "method": "Plane-wave PAW DFT. rev-vdW-DF2 made the structures and vibrations, from starts that learned potentials proposed, and r²SCAN+rVV10, optB88-vdW and RPBE are single points on those structures. optB88-vdW is close kin to rev-vdW-DF2, so their agreement shows little, and RPBE has no dispersion, so it binds large fragments too weakly. A star marks what is adsorbed. Each fragment is alone in its cell on a clean face, where a film that grows is crowded and rough. Energies are electronic, with no zero-point energy unless they say so. The slab is Al32Rh32, with its lowest 32 atoms held, in a cell of 1.01 nm² by 25 Å, with a dipole correction. Its k-mesh is 2×2 shifted for structures and 3×3 for energies, which are extrapolated from a Gaussian smearing of 0.2 eV. Each energy had a search for lower electronic states. rev-vdW-DF2's also tested for a magnet, and the other methods have spin only where it found one. Free molecules and solids were relaxed in rev-vdW-DF2 too, in cells and meshes of their own, and each method has one cutoff for them and the slab. Atoms count as bonded within 1.22 times the sum of their covalent radii plus 0.1 Å, and hollows of different stacking aren't told apart. Wavenumbers are with the slab held still, so by the reduced mass the stretch of a bond to one of its atoms is too low, by up to about half where that atom is much the lighter.", "search": "The learned potential PET-MAD relaxed 112 starts, which were made by docking it at random sites. It then tried 96 changes to the lowest. Another learned potential relaxed 144 more starts. DFT relaxed 5 of the proposed structures.", "known_errors": ["Against 9 binding energies of H, O and small molecules on Ru, Rh and Ir, derived from measurements, the mean absolute error was 0.33 eV (29% of the mean size) in rev-vdW-DF2, 0.49 (43%) in r²SCAN+rVV10, 0.33 (29%) in optB88-vdW and 0.29 (25%) in RPBE. In rev-vdW-DF2, all of them were too strong. RPBE's error is mostly that of NH₃ and two alkanes, which it binds too weakly or not at all. In rev-vdW-DF2, 7 differences between them of over 0.2 eV (0.61 on average) were 25% off, and 100% had the right sign. So rev-vdW-DF2 missed our pass mark (0.2 eV and 25%, with differences under 50% off and 85% right in sign). Trends between faces are barely tested. No measured case had a halogen, a precursor or a large ligand, or was on Mo or a compound.", "In all 26 whole reactions that were checked against tabulated enthalpies (of metal halides, carbonyls and RuO₄), all four methods put the way from the gaseous precursor to the film too far uphill, by a mean 1.6 to 1.9 eV a molecule (47% to 57% of the mean size). Their spread doesn't show this error, and how it's shared among the steps is unknown.", "A random 75 early fragments were searched again, about three times as hard and from another seed. In rev-vdW-DF2 that found a state over 0.1 eV lower (3% of a mean formation energy) in 6 of them, by at most 0.8 eV. The larger ones among them had had about 50 to 65 starts on PET-MAD, where later ones have 112."], "first_starts_that_became_something_else_on_PET-MAD": {"Al(CH3)2F* + CH3*": 49, "Al(CH3)3* + F*": 5, "Al(CH3)2* + CH3* + F*": 1, "Al(CH3)F* + 2 CH3*": 1}, "formation_energy_eV": {"reaction": "Al(solid) + 3 CH4(g) + HF(g) → Al(CH3)3F* + 2 H2(g)", "rev-vdW-DF2": -0.36, "r²SCAN+rVV10": -0.53, "optB88-vdW": -0.74, "RPBE": 0.99, "range": "1.73 eV, 264% of their mean size (0.38 eV without RPBE)", "signs": "differ, but only by RPBE's"}, "in_rev-vdW-DF2": {"bonded": "H to 1 Rh (×2); F to 1 Al", "bonds_to_the_slab_Å": {"H7–Rh(s)": [1.95], "H11–Rh(s)": [1.95], "F14–Al(s)": [1.83]}, "own_bonds_Å": {"Al1–C2": 1.96, "Al1–C6": 2.0, "C6–H7": 1.15, "Al1–C10": 2.0, "C10–H11": 1.15, "Al1–F14": 1.87}, "bader_charge_e": -0.7, "bader_charges_e": {"Al1": 2.34, "C2": -0.7, "C6": -0.63, "C10": -0.63, "F14": -0.94}, "work_function_eV": {"clean": 5.05, "with_it": 5.08}, "d_band_centre_of_the_bonded_atoms_when_clean_eV": -1.61, "largest_move_of_a_slab_atom_Å": 0.23, "poses_and_their_eV_above_it_on_the_structures_mesh": [["C to 1 Rh; F to 1 Al", 0.0], ["H to 1 Rh (×2); F to 1 Al", 0.0]], "structure_Å": "Al1 0.00 0.00 3.45; C2 0.84 -0.59 5.13; H3 0.30 -0.21 6.01; H4 0.85 -1.69 5.20; H5 1.88 -0.24 5.20; C6 0.13 1.90 2.84; H7 -0.25 1.74 1.77; H8 1.16 2.30 2.80; H9 -0.53 2.68 3.26; C10 -1.75 -0.76 2.84; H11 -1.73 -0.35 1.77; H12 -1.77 -1.86 2.81; H13 -2.70 -0.40 3.26; F14 1.02 -0.72 2.06; Rh(s) 0.08 1.79 -0.15; Rh(s) -1.66 -0.68 -0.15; Al(s) 0.98 -0.70 0.22"}, "doubts": ["Some of these results are doubtful; see the notes after them."], "notes_on_the_results": {"doubts": ["In DFT 2 of its 5 starts didn't stay whole, and the lowest of those became Al(CH3)2F* + CH3*, so this minimum may be a high and short-lived one, whose energy is no guide to how strongly the face binds it."]}, "run_times": ["a search for a fragment's poses with the learned potential PET-MAD (78 atoms): 718 s on 16 vCPUs (Intel Xeon).", "relaxations with a learned potential, and not DFT (78 atoms): 31 s on one shared H100.", "rev-vdW-DF2 relaxation of a slab, 6 runs (64 to 78 atoms): 21 to 652 s each on 16 vCPUs (AMD EPYC, Intel Xeon).", "rev-vdW-DF2 single point on a slab, with a search for lower electronic states, 4 runs (64 to 78 atoms): 12 to 167 s each on 16 vCPUs (AMD EPYC).", "r²SCAN+rVV10 single point on a slab, with a search for lower electronic states, 2 runs (64 to 78 atoms): 72 to 123 s each on 16 vCPUs (AMD EPYC).", "optB88-vdW single point on a slab, with a search for lower electronic states, 2 runs (64 to 78 atoms): 21 to 29 s each on 16 vCPUs (AMD EPYC).", "RPBE single point on a slab, with a search for lower electronic states, 2 runs (64 to 78 atoms): 18 to 27 s each on 16 vCPUs (AMD EPYC).", "rev-vdW-DF2 force constants of an adsorbate by finite differences in the DFT code, 3 runs (78 atoms): 251 to 853 s each on 16 vCPUs (AMD EPYC, Intel Xeon)."]}